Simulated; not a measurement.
{"formula": "HgS", "space_group": "P6_3/m", "property": "effective masses", "method": {"name": "r²SCAN+rVV10 without spin–orbit coupling or phonons, as the bare bands' conductivity masses, averaged over each edge's carriers at 300 K", "program": "The DFT code and BoltzTraP2 26.3.1", "known_error": "Our tests don't cover masses that fail their checks, or that are from a gap under 0.1 eV."}, "notes": ["Carrier masses, by BoltzTraP2 on the DFT code's bands in r²SCAN+rVV10 without spin–orbit coupling, whose gap is 0.05 eV. They are averaged over the carriers in all of a band edge's valleys at 300 K, with one relaxation time. The figures in these notes are only a guide, and aren't given as values."], "caution": "Some of these results are doubtful; see the notes after them.", "structure": {"cell": {"a": 10.221, "c": 4.07}, "sites": [["Hg", "6h", 0.0651, 0.3706, 0.25], ["S", "6h", 0.0975, 0.6749, 0.25]], "relaxed_in": "r²SCAN+rVV10", "starting_structure": "a calculated one from the Alexandria database"}, "values": {"electron_mass_mₑ": null, "hole_mass_mₑ": null}, "ground_state": {"method": "r²SCAN+rVV10", "program": "dft", "energy_above_hull_meV_per_atom": 139, "magnetic_order": "none"}, "notes_on_the_results": {"notes": ["Electrons, whose edge lies at Γ: 0.16 mₑ in the ab plane and 0.022 along c, with a harmonic mean of 0.052. Their density-of-states mass, with all bands and valleys, is 0.071 mₑ. At the edge's own wavevector, the next band lies 2.21 eV higher. Among the states within 0.1 eV of the edge, that vertical distance falls to about 2.07 eV.", "Holes, whose edge lies at Γ: 1.60 mₑ in the ab plane and 0.053 along c, with a harmonic mean of 0.15. Their density-of-states mass, with all bands and valleys, is 0.49 mₑ. At the edge's own wavevector, the next band lies 0.91 eV lower. Among the states within 0.1 eV of the edge, that vertical distance falls to about 0.56 eV.", "With a gap under 0.1 eV the masses are unsure, since a slight error in the levels could close it, or change a light mass greatly.", "The remaining notes are on the crystal's structure and ground state.", "The crystal lies 139 meV per atom above another structure of this formula, a measured one (COD 9012082) in space group P3_221.", "In r²SCAN+rVV10, a gap as narrow as this crystal's is often half the real one, or less."]}, "run_times": {"this_property": ["r²SCAN+rVV10 single point with band energies, 6 runs (12 atoms, 160 k-points): from 9 s (bands at 24 k-points) to 20 s (bands at 185 k-points) on 16 vCPUs (AMD EPYC), summing to 90 s.", "BoltzTraP2, band interpolation and Boltzmann transport (12 atoms, 3 bands, 318 irreducible k-points): 10 s on 4 vCPUs (Intel Xeon).", "Together these used 25 vCPU-minutes."]}}